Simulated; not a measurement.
{"formula": "Ca6N3IF2", "space_group": "P-3m1", "property": "orbital make-up of the electronic states", "method": {"name": "r²SCAN, with Löwdin's projections of the states", "program": "our DFT code", "known_error": "In our tests on 61 crystals, our DFT code and VASP agreed within 0.05 eV on a centre and 1 point on a share nine times in ten, but another choice of orbitals often changes a share by 10 to 60% of itself, and typically moves a centre by 0.1 eV, or by 0.3 for an early metal's d and 0.7 for a metal's p."}, "notes": ["Our DFT code projects the states on free atoms' orbitals, made orthogonal by Löwdin's method, and our own script averages over energy, so counts and shares are approximate.", "A shell's centre is the mean energy of the middle 80% of its filled states, over all its element's atoms, and its marks are the means around their 10% and 90% points. Its count includes its share of the bonds, so a formally empty shell has one too.", "What a shell has below the lowest energy that is counted, as in the 2s bands of N, O and F, is left out, so its count can be short.", "Energies are from the valence-band top, and states are counted down to −12 eV. A shell may have gaps between its marks, so its centre is a mean and needn't be a level. Weight in a distant band can pull a mark far out, and the centre too.", "The shares of the highest filled and the lowest empty state are means over any states that are degenerate with them. Those within 0.3 eV can differ, since a flatter band nearby can outweigh that state.", "The empty d shell of Ca is projected on for the shares, and not for the counts.", "The d shell of Ca is wide enough to take in part of the neighbours' states, so its weight in the filled states can be too high.", "These states are calculated without spin–orbit coupling, which would split I 5p.", "The remaining notes are on the crystal's structure and ground state.", "The gap in r²SCAN is typically 20 to 30% too narrow, by our tests.", "With spin–orbit coupling a gap in r²SCAN is usually too narrow, so it needn't be nearer the real one than the gap without."], "caution": "Some of these results are doubtful; see the notes after them.", "structure": {"cell": {"a": 3.63, "c": 18.588}, "sites": [["Ca", "2c", 0, 0, 0.2346], ["Ca", "2d", "1/3", "2/3", 0.0659], ["Ca", "2d", "1/3", "2/3", 0.6336], ["N", "1a", 0, 0, 0], ["N", "2d", "1/3", "2/3", 0.3004], ["I", "1b", 0, 0, 0.5], ["F", "2d", "1/3", "2/3", 0.8498]], "relaxed_in": "r²SCAN", "starting_structure": "a calculated one, made by putting other elements into a structure from the Materials Project or the Crystallography Open Database and relaxing it with the learned potential PET-OMat"}, "values": {"filled_shells": {"N 2p": {"electrons_per_atom": 4.9, "centre_eV": -0.68, "lower_mark_eV": -1.3, "upper_mark_eV": -0.3}, "I 5p": {"electrons_per_atom": 5.7, "centre_eV": -3.1, "lower_mark_eV": -4.7, "upper_mark_eV": -1.0}, "F 2p": {"electrons_per_atom": 5.8, "centre_eV": -6.28, "lower_mark_eV": -6.5, "upper_mark_eV": -6.1}}, "shares_within_0.3_eV_of_the_valence_band_top_percent": {"N 2p": 70, "Ca 3d": 20, "I 5p": 9, "the rest": 2}, "shares_within_0.3_eV_of_the_conduction_band_bottom_percent": {"Ca 3d": 11, "N 2p": 3, "F 2p": 1, "the rest": 86}, "shares_of_the_highest_filled_state_percent": {"I 5p": 63, "N 2p": 30, "Ca 3d": 6, "the rest": 1}, "shares_of_the_lowest_empty_state_percent": {"Ca 3d": 7, "the rest": 92}}, "ground_state": {"method": "r²SCAN", "program": "our DFT code", "energy_above_hull_meV_per_atom": 28, "magnetic_order": "none"}, "notes_on_the_results": {"notes": ["The rest of the states lies in shells that aren't named, such as most elements' outer s, or in no orbital, as between the atoms. At the conduction-band bottom it is so large that the named shells are a poor description. Most metals' empty p shells aren't projected on, so their neighbours' counts and shares take in part of that weight."]}, "run_times": {"this_property": ["Our DFT code, r²SCAN single point with density of states, 2 runs (12 atoms, 192 k-points, 972-point k-mesh for the density of states): 22 to 26 s each on 16 vCPUs (Intel Xeon).", "Of these, the runs added for the analysis of the shells (methods run: r²SCAN) used 6.9 vCPU-minutes.", "Of these, the runs added for the analysis of the band edges (methods run: r²SCAN) used 5.9 vCPU-minutes.", "A calculation may also rest on runs that weren't added for it."]}}